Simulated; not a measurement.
{"formula": "RbPmTe2", "space_group": "R-3m", "property": "electric field gradients and quadrupole couplings", "method": {"name": "r²SCAN+rVV10", "program": "our DFT code", "known_error": "In our tests on 74 crystals, 83 quadrupole couplings of various elements lay typically 10% from the measured ones, and within 25% four times in five, though small ones can be far off."}, "notes": ["The gradients are for atoms at rest. Vzz is the tensor's principal value of largest size. A coupling is the size of eQVzz/h, for the isotope's tabulated quadrupole moment Q (Stone, IAEA, INDC(NDS)-0833, 2021).", "Spin–orbit coupling is left out, which can move the gradients at and beside Te. In our tests it moved some heavy elements' by next to nothing, and Bi's in Bi₂Se₃ by over half.", "Any hyperfine field from the 4f moments of Pm is left out.", "The remaining notes are on the crystal's structure and ground state.", "Pm is calculated as trivalent, with its 4f electrons held in the core, so their moment and levels are left out. Its PAW file is pslibrary's, regenerated with an added f projector that was set by agreement with VASP.", "The gap in r²SCAN+rVV10 is typically 20 to 30% too narrow, by our tests.", "With spin–orbit coupling a gap in r²SCAN+rVV10 is usually too narrow, so it needn't be nearer the real one than the gap without.", "The ground state's values with spin–orbit coupling are our DFT code's without it, plus the changes that VASP finds in r²SCAN, since our DFT code can't add it with our PAW files that hold 4f electrons in the core."], "caution": "The crystal's structure or ground state is in some doubt; see the notes after the results.", "values": {"sites": {"Rb": {"Vzz_1e21_V_per_m2": -2.97, "asymmetry": 0.0, "Vzz_axis": "along c", "isotope": "87Rb", "quadrupole_coupling_size_MHz": 9.6, "highest_NQR_line_MHz": 4.8}, "Pm": {"Vzz_1e21_V_per_m2": null}, "Te": {"Vzz_1e21_V_per_m2": -0.138, "asymmetry": 0.0}}}, "structure": {"cell": {"a": 4.58, "c": 25.342}, "sites": [["Rb", "3a", 0, 0, 0], ["Pm", "3b", 0, 0, 0.5], ["Te", "6c", 0, 0, 0.2356]], "relaxed_in": "r²SCAN+rVV10", "starting_structure": "a calculated one from the Alexandria database"}, "ground_state": {"method": "r²SCAN+rVV10", "program": "our DFT code", "energy_above_hull_meV_per_atom": 0, "magnetic_order_without_4f_moments": "none"}, "notes_on_the_results": {"notes": ["In 10²¹ V/m², Vzz comes out as +0.54 (asymmetry 0.00) at Pm. That isn't given as a value, since the 4f electrons are frozen as a round shell, which leaves out their own gradient.", "The remaining notes are on the crystal's structure and ground state.", "The ground state's band edges weren't searched for again with spin–orbit coupling, so its gap with that may be too wide."]}, "run_times": {"this_property": ["Our DFT code, r²SCAN+rVV10 single point with electric field gradients (4 atoms, 256 k-points): 14 s on 4 vCPUs (Intel Xeon)."]}}